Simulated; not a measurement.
{"formula": "Ce3AgSiS7", "space_group": "P6_3", "property": "lattice thermal conductivity", "of": {"temperature_K": 600}, "method": {"name": "the phonons' Boltzmann equation with three-phonon, four-phonon and isotope scattering but none by spins, and wave-like tunnelling between branches, on forces from r²SCAN", "program": "The DFT code, phono3py 4.13 and FourPhonon 1.3, with our own scripts for the force constants", "known_error": "In our test of r²SCAN near 300 K on 7 crystals with such strongly damped phonons, it was typically a factor of 1.4 from the measured value, and mostly too low. None of those was a metal or a magnet, or held hydrogen."}, "notes": ["The crystal is taken as perfectly ordered, and any mixing of its elements on one kind of site, as in a solid solution, would usually lower the conductivity, and greatly if their masses differ widely.", "The conductivity is a mean over directions, for the perfect lattice as it is at 0 K, whether or not that survives to this temperature.", "The force constants were fitted to the forces in 56 randomly displaced supercells, with Born charges found by perturbation theory with PBEsol+U, on the crystal as relaxed in that, with a U of 4 eV on Ce.", "The strongest bonds set the cubic forces' share, which says little of a loosely held atom.", "The carriers' medians are weighted by the heat that each mode carries, and that of the free path needn't be the product of the other two. These medians follow whichever modes still carry the heat, so more scattering can raise them.", "Branches are counted from the lowest at each wavevector.", "The phonons' mesh has 275 wavevectors, and a listed mode's share of the heat is that of all its equivalent wavevectors together. The modes nearest Γ also stand for the longer waves that the mesh misses, so their shares, and those of the lowest frequencies, depend on the mesh.", "Tunnelling between branches is in the conductivity, and is left out of the shares of the heat and of the medians.", "The heat capacity and the diffusivity too are the vibrations' alone.", "Wavevectors q are in the reciprocal axes of the conventional cell.", "The remaining notes are on the crystal's structure and ground state.", "r²SCAN leaves the 4f electron of trivalent Ce at the Fermi level, which can make an insulator a metal. A partly filled 4f shell has several states in r²SCAN, and a calculation can end in one that is up to 0.1 eV per atom above the lowest.", "r²SCAN can choose the wrong magnetic order, or give one to a crystal that really has none."], "caution": "Some of these results are doubtful; see the notes after them.", "structure": {"cell": {"a": 10.39, "c": 5.79}, "sites": [["Ag", "2a", 0, 0, 0], ["Ce", "6c", 0.1239, 0.3599, 0.4527], ["Si", "2b", "1/3", "2/3", 0.8638], ["S", "2b", "1/3", "2/3", 0.2274], ["S", "6c", 0.0894, 0.2655, 0.9676], ["S", "6c", 0.117, 0.5913, 0.7221]], "relaxed_in": "r²SCAN", "starting_structure": "a calculated one from the Materials Project"}, "values": {"conductivity_W_per_m_K": 1.0, "conductivity_by_axis_W_per_m_K": {"a": 0.79, "b": 0.79, "c": 1.6}, "isotopically_pure_conductivity_W_per_m_K": 1.1, "conductivity_in_100_nm_grains_W_per_m_K": 0.9, "conductivity_by_axis_within_one_100_nm_grain_W_per_m_K": {"a": 0.68, "b": 0.68, "c": 1.4}, "frequency_below_which_heat_is_carried_in_100_nm_grains_cm-1": {"50%": 44, "90%": 96}, "percent_of_heat_by_the_lowest_three_branches_in_100_nm_grains": 60, "lattice_thermal_diffusivity_mm2_per_s": 0.58, "isochoric_heat_capacity_MJ_per_m3_K": 1.79, "heat_carriers": {"median_free_path_nm": 13, "median_speed_km_per_s": 2.3, "median_lifetime_ps": 6.2, "percent_of_heat_capacity_that_carries_half_the_heat": 0.8}, "frequency_below_which_heat_is_carried_cm-1": {"50%": 42, "90%": 94}, "percent_of_heat_by_frequency_cm-1": {"0 to 20": 14, "20 to 40": 32, "40 to 60": 31, "60 to 80": 10, "80 to 100": 6, "100 to 120": 2, "120 to 140": 1, "over 140": 4}, "percent_of_heat_by_branch": {"1": 23, "2": 26, "3": 15, "4": 13, "5": 4, "6": 2, "7 to 72": 18}, "modes_that_carry_the_most_heat": [{"branch": 4, "at": "q = (1/5, 0, 1/11)", "equivalent_wavevectors": 12, "frequency_cm-1": 44, "speed_km_per_s": 3.9, "lifetime_ps": 6.2, "percent_of_heat": 6.4}, {"branch": 2, "at": "q = (1/5, 0, 1/11)", "equivalent_wavevectors": 12, "frequency_cm-1": 24, "speed_km_per_s": 2.5, "lifetime_ps": 14, "percent_of_heat": 5.6}, {"branch": 2, "at": "q = (1/5, 0, 0)", "equivalent_wavevectors": 6, "frequency_cm-1": 20, "speed_km_per_s": 2.5, "lifetime_ps": 18, "percent_of_heat": 5.0}, {"branch": 1, "at": "q = (1/5, 0, 0)", "equivalent_wavevectors": 6, "frequency_cm-1": 19, "speed_km_per_s": 2.3, "lifetime_ps": 21, "percent_of_heat": 4.7}, {"branch": 1, "at": "q = (1/5, 0, 1/11)", "equivalent_wavevectors": 12, "frequency_cm-1": 23, "speed_km_per_s": 2.4, "lifetime_ps": 11, "percent_of_heat": 4.3}, {"branch": 4, "at": "q = (1/5, 0, 0)", "equivalent_wavevectors": 6, "frequency_cm-1": 37, "speed_km_per_s": 2.9, "lifetime_ps": 10, "percent_of_heat": 3.6}, {"branch": 3, "at": "q = (0, 0, 1/11)", "equivalent_wavevectors": 2, "frequency_cm-1": 25, "speed_km_per_s": 4.7, "lifetime_ps": 15, "percent_of_heat": 3.1}, {"branch": 1, "at": "q = (0, 0, 1/11)", "equivalent_wavevectors": 2, "frequency_cm-1": 13, "speed_km_per_s": 2.5, "lifetime_ps": 41, "percent_of_heat": 2.5}], "heat_capacity_weighted_anharmonic_linewidth_percent_of_frequency": 4.8, "cubic_forces_at_classical_thermal_displacements_percent_of_harmonic": 25, "four_phonon_percent_of_heat_carrying_phonons_scattering": 14, "tunnelling_percent_of_conductivity": 25}, "ground_state": {"method": "r²SCAN", "program": "dft", "energy_above_hull_meV_per_atom": 0, "magnetic_order": "antiferromagnetic", "kind_of_order_is_decided_in_this_method": false}, "notes_on_the_results": {"notes": ["The forces are those of the antiferromagnetic state that was calculated, at 0 K. Its spins then have less symmetry than the crystal, so the fit averages the force constants over their domains, and misses the harmonic forces by 0.8%. Heat that the spins carry is left out, and so is their scattering of phonons. That scattering would lower the lattice's part, above all where the spins are disordered. In our test at 300 K, MnF₂, MnO and MnTe, and NiO and Fe₂O₃ with a U, came out at 0.7 to 1.4 times their measured conductivities, but Cr₂O₃ at 3.4 times.", "The conductivity would be 15% higher without four-phonon scattering, and unchanged in the relaxation-time approximation.", "Our own correction for the longest sound waves, which phono3py's mesh samples poorly, gives 11% of the conductivity.", "The grains' walls are taken to scatter every phonon. The conductivity in grains includes 0.26 W/(m K) of tunnelling, which was calculated again with the walls' scattering added to the modes' widths. The values by axis within one grain include tunnelling.", "Tunnelling isn't calculated again for the mean values without four-phonon scattering and with one isotope of each element, but is held at 0.26 W/(m K).", "By the fitted force constants, the lowest optical mode at Γ is 33 cm⁻¹, moving the atoms mostly along c, with 83% of its kinetic energy on Ag and 12% on Ce; and the lowest mode of the waves that double the cell, at M, is 29 cm⁻¹, moving the atoms mostly along c, with 93% of its kinetic energy on Ag. Under 40 cm⁻¹ the fit can be off by tens of cm⁻¹, and can hide a weak instability. A mode can be low because its atoms are heavy, so these shares needn't show which atom is held most loosely.", "At 600 K its phonons are strongly damped. Heat then also shifts their frequencies, which is left out, and can change the value by a third or more.", "The fitted force constants give no imaginary phonon.", "Its harmonic spectrum, by frozen waves, isn't settled, since with the k-points and the smearing of the runs for the forces, and no atom moved, a moment ended 2.0 μB from its value in the relaxed crystal. So its stability isn't known, and the same may have spoilt the numbers here.", "The remaining notes are on the crystal's structure and ground state.", "The magnetic order is undecided, since the lowest states are too close to rank with confidence.", "Beside the open 4f shell of trivalent Ce, the gap in r²SCAN usually opens at the 4f levels, and one of this size was typically a third of HSE06's in our tests."]}, "run_times": {"this_property": ["Drawing of randomly displaced supercells: 3 s on 4 vCPUs (AMD EPYC).", "r²SCAN single point, 61 runs (spin-polarised): from 84 s (72 atoms, 3 k-points) to 42 min (120 atoms, 12 k-points) on 16 vCPUs, summing to 11 h.", "r²SCAN single point, with its SCF unconverged (120 atoms, 2 k-points, spin-polarised): 16 min on 16 vCPUs (AMD EPYC).", "r²SCAN single point, unfinished (120 atoms, 2 k-points, spin-polarised): 5.0 h on 32 vCPUs (Intel Xeon).", "PBEsol+U single point, 2 runs (24 atoms, 36 k-points, spin-polarised): 44 s to 21 min each on 16 vCPUs.", "PBEsol+U single point (24 atoms, 105 k-points, spin-polarised): 6.7 min on 32 vCPUs (Intel Xeon).", "PBEsol+U single point, 2 runs (24 atoms, 12 k-points, spin-polarised, light settings): 1.7 min each on 4 vCPUs (Intel Xeon).", "PBEsol+U search for the lowest filling of the orbitals, 2 runs (24 atoms, spin-polarised, light settings): 8.9 min (9 k-points) and 19 min (12 k-points) on 4 vCPUs (Intel Xeon).", "PBEsol+U relaxation (24 atoms, 36 k-points, spin-polarised, 7 steps): 6.5 min on 16 vCPUs (AMD EPYC).", "PBEsol+U single point with band energies, 3 runs (24 atoms, 105 k-points, spin-polarised): from 2.5 min (bands at 54 k-points) to 2.6 min (bands at 61 k-points) on 16 vCPUs (AMD EPYC), summing to 7.7 min.", "PBEsol+U DFPT permittivity and Born charges with their ground state (24 atoms, 32 k-points, 256-point k-mesh for the field's response in a reduced basis, spin-polarised): 11 min on 32 vCPUs (Intel Xeon).", "phono3py and FourPhonon, phonon Boltzmann transport with three-phonon scattering and randomly sampled four-phonon processes, after a fit of force constants to given forces (24 atoms, 275 three-phonon q-points): 5.7 min on 16 vCPUs (AMD EPYC).", "Together these used 356 vCPU-hours."]}}